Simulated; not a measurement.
{"material": "amorphous Hf₀.₇Al₀.₃O₁.₁₃N₀.₄₈ on monolayer MoTe₂", "family": "amorphous insulators on monolayer channels", "design": {"channel": "MoTe2", "host": "Hf", "guest": "Al", "share": 0.3, "nitrogen": 0.3}, "what": "one periodic stack of amorphous Hf₀.₇Al₀.₃O₁.₁₃N₀.₄₈ and monolayer MoTe₂, with two interfaces", "formula": "Al17Hf40Mo12H8N29O66Te24", "method": "A stack is periodic, with one perfect trigonal prismatic sheet of 12 formula units between the two faces of a film of the insulator. The film was melted and quenched alone by the learned potential PET-MAD, with every mass set to 25 u, and four hydrogens on each face, which extra anions balance (two H₂O in an oxide). Restraints kept it within 21 Å, the anions apart, and each hydrogen on an anion near its face. That potential, with D3's dispersion, laid the sheet on the film and set the stack's height. Then r²SCAN+rVV10 relaxed its atoms for up to about eight steps at Γ, and r²SCAN at one other k-point lined up the sheet and the film's middle by the potentials at their atoms. The insulator's edges are medians over 6 cells of the glass alone, which PET-MAD quenched and r²SCAN relaxed. They are from PBE0 with 1/ε∞ of exact exchange, in one snapshot of PET-MAD's zero-point and 300 K vibrations. The sheet is cut from the 2H crystal, as r²SCAN+rVV10 relaxes that. Its edges are the free sheet's in HSE06, each moved as spin–orbit coupling moves r²SCAN's. The code is our DFT code, but for the crystal, the spin–orbit shifts and the glass's ε∞, which are VASP's.", "check_against_measurements": {"summary": "This method failed its check, against 20 barriers for holes by photoemission on MoS₂ and WS₂ of one or more layers. A change of insulator was 1.31 eV off (root mean square), where 0.5 was allowed and predicting no change gives 1.28. The values were 1.0 eV off, and the worst, one each of TiO₂ and ZnO, 2.5 eV. Three changes of channel on silica were 0.95 eV off, against 0.57. Six conduction edges by internal photoemission were from 0.4 eV too low to 1.4 eV too high. These figures are from before hydrogen was tethered to the anions in the melt. The channel's gap, which the barrier for electrons subtracts, is unchecked, as are the density, the permittivity and the bonds.", "properties": {}}, "caveats": ["The barriers rest on the dipoles of the film's faces, which the potential and the assumed amount of hydrogen set, and the standard errors leave that out. The potential feels no long-range field, and nothing keeps a film unpolarised. So a stack's barriers are for the film's middle, between faces whose own can differ by 2 eV. An insulator that is grown on a sheet may meet it quite differently, and its screening of the sheet's gap isn't included.", "A stack has a gap if r²SCAN gives it over 0.3 eV at its one k-point. The others are averaged in, and the mean is unsound if they are the majority.", "By our own rule, a cell is partly crystallised if its cations' strongest Bragg peak is over half a perfect crystal's. Glassy ones have 0.15 to 0.4 of it, and some lie between.", "The hybrid's gaps of these glasses can miss those of real films by about 2 eV either way. Silica's is 9.9 eV against a measured 8.9 (Afanas'ev and Stesmans, 2000).", "The quick quench leaves defects in some films, such as molecules of water, or silicon with under four anions."], "this_stack": {"electron_barrier_ev": 1.156, "hole_barrier_ev": 2.046, "r2scan_gap_at_one_k_point_ev": 1.5}, "mean_of_all_stacks": {"electron_barrier_ev": 1.468, "hole_barrier_ev": 1.733, "percent_with_a_gap": 100.0}, "partly_crystallised": false, "strongest_bragg_peak_of_the_cations": 0.224, "closest_pair_across_without_hydrogen": {"atoms": "Te–O", "angstrom": 2.95}, "hydrogens_on_no_anion": 0, "oxygens_with_two_or_more_hydrogens": 0, "quench_ps": 14.1, "structure_from_learned_potential": {"lattice_angstrom": [[12.271, 0.0, 0.0], [-6.135, 10.627, 0.0], [0.0, 0.0, 25.037]], "sites_fractional": [["Mo", 0.1869, 0.6634, 0.0599], ["Te", 0.8506, 0.3303, 0.9907], ["Te", 0.8563, 0.3296, 0.1314], ["Mo", 0.3549, 0.9964, 0.0597], ["Te", 0.0196, 0.6624, 0.9887], ["Te", 0.0223, 0.6634, 0.1331], ["Mo", 0.189, 0.1633, 0.061], ["Te", 0.8538, 0.8294, 0.9897], ["Te", 0.855, 0.8296, 0.1335], ["Mo", 0.3556, 0.4963, 0.0594], ["Te", 0.021, 0.159, 0.9892], ["Te", 0.0225, 0.1635, 0.1327], ["Mo", 0.5207, 0.8295, 0.0605], ["Te", 0.1881, 0.4967, 0.9881], ["Te", 0.1885, 0.4965, 0.1299], ["Mo", 0.5223, 0.3305, 0.0603], ["Te", 0.1864, 0.9955, 0.989], ["Te", 0.1891, 0.9956, 0.1314], ["Mo", 0.6875, 0.6627, 0.0614], ["Te", 0.3546, 0.3285, 0.9885], ["Te", 0.3569, 0.3319, 0.132], ["Mo", 0.8543, 0.9961, 0.0616], ["Te", 0.5226, 0.6636, 0.9886], ["Te", 0.5195, 0.6622, 0.1323], ["Mo", 0.6859, 0.1618, 0.0611], ["Te", 0.3545, 0.8292, 0.9883], ["Te", 0.3535, 0.8297, 0.1316], ["Mo", 0.854, 0.4982, 0.0615], ["Te", 0.5213, 0.1631, 0.9883], ["Te", 0.5196, 0.1627, 0.1324], ["Mo", 0.0205, 0.8287, 0.0609], ["Te", 0.6886, 0.4977, 0.9888], ["Te", 0.6872, 0.4957, 0.1333], ["Mo", 0.0212, 0.3279, 0.0594], ["Te", 0.6886, 0.9964, 0.9892], ["Te", 0.6862, 0.9955, 0.1327], ["N", 0.289, 0.7944, 0.4429], ["N", 0.5982, 0.6091, 0.5044], ["O", 0.2888, 0.8785, 0.7046], ["Hf", 0.4519, 0.2707, 0.7424], ["O", 0.9415, 0.2003, 0.7036], ["O", 0.5846, 0.8447, 0.676], ["O", 0.105, 0.8389, 0.398], ["N", 0.4626, 0.5824, 0.8034], ["N", 0.8115, 0.9252, 0.4877], ["Hf", 0.0249, 0.9747, 0.2983], ["Hf", 0.8607, 0.0458, 0.7508], ["N", 0.0064, 0.1017, 0.7998], ["Hf", 0.1537, 0.4259, 0.5366], ["O", 0.6119, 0.6646, 0.3785], ["Al", 0.114, 0.9101, 0.5407], ["Al", 0.5785, 0.8604, 0.7494], ["Hf", 0.0097, 0.6726, 0.3415], ["O", 0.9697, 0.0721, 0.5859], ["O", 0.2901, 0.0383, 0.5304], ["O", 0.8582, 0.2316, 0.3557], ["N", 0.8234, 0.3522, 0.4377], ["O", 0.762, 0.0896, 0.612], ["Hf", 0.437, 0.4348, 0.2809], ["O", 0.6151, 0.2585, 0.361], ["Al", 0.2258, 0.0844, 0.6473], ["O", 0.6117, 0.8135, 0.5574], ["O", 0.1302, 0.7812, 0.5186], ["O", 0.9354, 0.7805, 0.3012], ["O", 0.9452, 0.8431, 0.5546], ["O", 0.3001, 0.18, 0.7879], ["Hf", 0.8169, 0.5381, 0.436], ["O", 0.9531, 0.9421, 0.3832], ["N", 0.4585, 0.879, 0.7816], ["Hf", 0.7756, 0.4519, 0.7792], ["O", 0.1836, 0.782, 0.3121], ["O", 0.8479, 0.7172, 0.4608], ["Hf", 0.6957, 0.5558, 0.6556], ["O", 0.633, 0.5525, 0.2754], ["O", 0.6573, 0.1318, 0.8528], ["O", 0.4933, 0.2902, 0.258], ["Hf", 0.3123, 0.4952, 0.7539], ["N", 0.7274, 0.2949, 0.7315], ["O", 0.5839, 0.4181, 0.7818], ["N", 0.7788, 0.3788, 0.2584], ["O", 0.1479, 0.3457, 0.6189], ["Hf", 0.6536, 0.3929, 0.3054], ["O", 0.1028, 0.0787, 0.6868], ["O", 0.542, 0.1387, 0.4507], ["O", 0.7722, 0.6174, 0.8286], ["Al", 0.0221, 0.2495, 0.827], ["O", 0.5751, 0.3529, 0.6724], ["O", 0.3332, 0.4204, 0.5427], ["O", 0.6063, 0.4502, 0.4381], ["Al", 0.1229, 0.2524, 0.2959], ["O", 0.0303, 0.5167, 0.3258], ["O", 0.0982, 0.3628, 0.2546], ["N", 0.1595, 0.1362, 0.3426], ["O", 0.0892, 0.523, 0.5876], ["Hf", 0.8036, 0.3055, 0.5174], ["Hf", 0.9938, 0.4123, 0.3945], ["Hf", 0.1664, 0.1904, 0.7537], ["Hf", 0.6028, 0.4481, 0.5284], ["Al", 0.1753, 0.815, 0.651], ["Al", 0.9613, 0.5113, 0.6308], ["O", 0.9536, 0.4692, 0.7553], ["N", 0.953, 0.2908, 0.5444], ["O", 0.4881, 0.1185, 0.7627], ["Hf", 0.6388, 0.9282, 0.4826], ["O", 0.267, 0.2838, 0.2625], ["O", 0.8836, 0.2358, 0.7927], ["O", 0.8992, 0.3491, 0.6533], ["Hf", 0.3153, 0.8035, 0.5266], ["O", 0.1342, 0.2502, 0.507], ["O", 0.3763, 0.5538, 0.2824], ["N", 0.33, 0.3558, 0.7123], ["N", 0.1326, 0.9247, 0.6193], ["O", 0.5131, 0.7735, 0.4396], ["Hf", 0.31, 0.622, 0.436], ["Al", 0.9209, 0.8823, 0.4502], ["N", 0.7952, 0.5587, 0.3536], ["Hf", 0.2113, 0.5438, 0.2943], ["Al", 0.1191, 0.7453, 0.4493], ["N", 0.3401, 0.0628, 0.3669], ["N", 0.9591, 0.2783, 0.8866], ["Hf", 0.5834, 0.8293, 0.3621], ["N", 0.0029, 0.5967, 0.4196], ["O", 0.7742, 0.4673, 0.5161], ["O", 0.2123, 0.6472, 0.2344], ["O", 0.36, 0.1247, 0.6832], ["O", 0.7798, 0.5903, 0.7274], ["Hf", 0.3179, 0.8763, 0.3642], ["Al", 0.5427, 0.5577, 0.4323], ["O", 0.5406, 0.4816, 0.5996], ["O", 0.6476, 0.2313, 0.5663], ["Al", 0.6939, 0.7848, 0.6822], ["Al", 0.2998, 0.7837, 0.7602], ["Hf", 0.4656, 0.258, 0.4122], ["Al", 0.8246, 0.2718, 0.8531], ["Hf", 0.1845, 0.3091, 0.4204], ["Hf", 0.7564, 0.7664, 0.5378], ["N", 0.38, 0.5793, 0.6293], ["N", 0.2504, 0.6147, 0.7244], ["O", 0.077, 0.9779, 0.4796], ["O", 0.8005, 0.4772, 0.6246], ["Al", 0.4199, 0.029, 0.704], ["Al", 0.087, 0.6085, 0.7393], ["Hf", 0.2391, 0.6211, 0.6403], ["O", 0.5907, 0.6152, 0.6996], ["O", 0.9671, 0.1038, 0.2897], ["N", 0.6905, 0.9978, 0.3995], ["Hf", 0.7013, 0.1821, 0.4019], ["O", 0.2891, 0.7929, 0.61], ["N", 0.2831, 0.2128, 0.4389], ["N", 0.3149, 0.6377, 0.5247], ["Hf", 0.4572, 0.6148, 0.5555], ["O", 0.1427, 0.3652, 0.3492], ["Al", 0.8862, 0.3108, 0.7295], ["Hf", 0.7469, 0.6892, 0.3242], ["O", 0.6889, 0.0255, 0.7612], ["Hf", 0.3367, 0.393, 0.6314], ["O", 0.2763, 0.2112, 0.6032], ["O", 0.5432, 0.0684, 0.6564], ["Hf", 0.486, 0.117, 0.5248], ["N", 0.5013, 0.9506, 0.5372], ["O", 0.29, 0.6481, 0.3601], ["N", 0.4459, 0.3521, 0.3489], ["O", 0.3774, 0.4978, 0.4297], ["O", 0.8459, 0.9342, 0.6881], ["Al", 0.5698, 0.0488, 0.7929], ["O", 0.1659, 0.3532, 0.7914], ["N", 0.0701, 0.6493, 0.6691], ["O", 0.7898, 0.3911, 0.8493], ["N", 0.9897, 0.1723, 0.4246], ["Hf", 0.3225, 0.159, 0.2976], ["Hf", 0.6836, 0.2813, 0.6552], ["O", 0.7534, 0.1258, 0.4892], ["Hf", 0.9558, 0.9243, 0.6285], ["N", 0.4684, 0.2767, 0.51], ["O", 0.6896, 0.8067, 0.7602], ["Hf", 0.284, 0.2143, 0.5216], ["O", 0.1527, 0.722, 0.7878], ["N", 0.7675, 0.7438, 0.6236], ["O", 0.1759, 0.0152, 0.2587], ["Hf", 0.637, 0.6128, 0.778], ["Hf", 0.8702, 0.0687, 0.3644], ["O", 0.4729, 0.8897, 0.3344], ["Hf", 0.5929, 0.9585, 0.6134], ["Hf", 0.9565, 0.218, 0.6221], ["O", 0.7451, 0.8664, 0.3216], ["Hf", 0.1747, 0.0391, 0.4045], ["Hf", 0.9374, 0.1284, 0.5017], ["N", 0.1378, 0.4515, 0.4517], ["H", 0.2055, 0.7187, 0.2465], ["H", 0.8692, 0.4064, 0.2682], ["H", 0.0928, 0.3561, 0.2162], ["H", 0.7516, 0.3149, 0.2285], ["H", 0.0077, 0.3282, 0.9186], ["H", 0.4503, 0.6114, 0.84], ["H", 0.7612, 0.5968, 0.8661], ["H", 0.6082, 0.1453, 0.8795]]}, "structure_after_r2scan": {"lattice_angstrom": [[12.271, 0.0, 0.0], [-6.135, 10.627, 0.0], [0.0, 0.0, 25.037]], "sites_fractional": [["Mo", 0.2795, 0.7403, 0.0662], ["Te", 0.9461, 0.4148, 0.9958], ["Te", 0.9483, 0.4103, 0.137], ["Mo", 0.4447, 0.0732, 0.0654], ["Te", 0.1134, 0.7445, 0.9951], ["Te", 0.1152, 0.7462, 0.1384], ["Mo", 0.2844, 0.2425, 0.0655], ["Te", 0.9462, 0.9078, 0.9942], ["Te", 0.9465, 0.9102, 0.1391], ["Mo", 0.4471, 0.5753, 0.0648], ["Te", 0.1146, 0.2399, 0.9943], ["Te", 0.1138, 0.24, 0.1346], ["Mo", 0.6128, 0.9096, 0.0666], ["Te", 0.2805, 0.576, 0.9926], ["Te", 0.2817, 0.5733, 0.1365], ["Mo", 0.6152, 0.4111, 0.0665], ["Te", 0.2802, 0.0752, 0.9932], ["Te", 0.2833, 0.0778, 0.1382], ["Mo", 0.7808, 0.7422, 0.067], ["Te", 0.4494, 0.4096, 0.9934], ["Te", 0.4476, 0.4112, 0.1379], ["Mo", 0.943, 0.0725, 0.0654], ["Te", 0.6154, 0.7441, 0.9945], ["Te", 0.6121, 0.7417, 0.138], ["Mo", 0.7806, 0.2414, 0.0657], ["Te", 0.4459, 0.9069, 0.994], ["Te", 0.4447, 0.9073, 0.1384], ["Mo", 0.9464, 0.5798, 0.0674], ["Te", 0.6134, 0.242, 0.9944], ["Te", 0.612, 0.2399, 0.1363], ["Mo", 0.1146, 0.9128, 0.0666], ["Te", 0.7809, 0.5775, 0.9947], ["Te", 0.7802, 0.5766, 0.1399], ["Mo", 0.115, 0.4102, 0.0645], ["Te", 0.7776, 0.0737, 0.9937], ["Te", 0.7796, 0.0759, 0.1385], ["N", 0.2688, 0.7752, 0.442], ["N", 0.5795, 0.5914, 0.5045], ["O", 0.2674, 0.8607, 0.7033], ["Hf", 0.4298, 0.252, 0.7419], ["O", 0.9145, 0.1812, 0.7016], ["O", 0.5647, 0.829, 0.6755], ["O", 0.0876, 0.8223, 0.3975], ["N", 0.4387, 0.5636, 0.8014], ["N", 0.791, 0.9076, 0.4857], ["Hf", 0.0037, 0.9556, 0.2942], ["Hf", 0.8363, 0.027, 0.7506], ["N", 0.9844, 0.0852, 0.7979], ["Hf", 0.1334, 0.4095, 0.5338], ["O", 0.5952, 0.6476, 0.3778], ["Al", 0.0925, 0.892, 0.5397], ["Al", 0.556, 0.8427, 0.7488], ["Hf", 0.9901, 0.6553, 0.3398], ["O", 0.9496, 0.0561, 0.585], ["O", 0.2694, 0.021, 0.5296], ["O", 0.8395, 0.2136, 0.3547], ["N", 0.8044, 0.3358, 0.4359], ["O", 0.7406, 0.0712, 0.6085], ["Hf", 0.4184, 0.4164, 0.2765], ["O", 0.5957, 0.2406, 0.3594], ["Al", 0.2048, 0.0664, 0.6465], ["O", 0.5919, 0.7969, 0.5565], ["O", 0.1094, 0.7638, 0.5174], ["O", 0.915, 0.7625, 0.3001], ["O", 0.9247, 0.8271, 0.5544], ["O", 0.2777, 0.1616, 0.7871], ["Hf", 0.7965, 0.5201, 0.435], ["O", 0.9359, 0.9265, 0.3813], ["N", 0.4342, 0.8589, 0.7806], ["Hf", 0.7535, 0.4339, 0.7786], ["O", 0.1638, 0.7663, 0.3114], ["O", 0.8293, 0.6997, 0.4593], ["Hf", 0.6723, 0.5385, 0.6555], ["O", 0.6149, 0.5333, 0.2726], ["O", 0.6318, 0.1118, 0.8526], ["O", 0.4755, 0.2672, 0.2569], ["Hf", 0.2902, 0.4766, 0.751], ["N", 0.7028, 0.277, 0.7302], ["O", 0.5621, 0.4007, 0.7807], ["N", 0.7635, 0.3562, 0.2584], ["O", 0.1268, 0.3327, 0.6191], ["Hf", 0.6347, 0.3726, 0.3027], ["O", 0.0818, 0.0613, 0.6858], ["O", 0.5257, 0.1241, 0.4502], ["O", 0.7519, 0.6017, 0.8277], ["Al", 0.9994, 0.2317, 0.826], ["O", 0.5518, 0.3359, 0.6713], ["O", 0.3112, 0.4026, 0.5424], ["O", 0.5865, 0.4333, 0.4377], ["Al", 0.1056, 0.2348, 0.2939], ["O", 0.0114, 0.5, 0.3242], ["O", 0.08, 0.3471, 0.2544], ["N", 0.1418, 0.1179, 0.3389], ["O", 0.0641, 0.5044, 0.5849], ["Hf", 0.783, 0.2856, 0.5155], ["Hf", 0.9747, 0.3968, 0.3933], ["Hf", 0.1448, 0.1723, 0.7525], ["Hf", 0.5844, 0.4294, 0.5284], ["Al", 0.1539, 0.7956, 0.6497], ["Al", 0.9368, 0.4942, 0.6281], ["O", 0.9301, 0.4497, 0.7532], ["N", 0.9335, 0.2731, 0.5419], ["O", 0.4655, 0.0994, 0.7621], ["Hf", 0.6191, 0.9117, 0.4804], ["O", 0.2486, 0.2648, 0.2593], ["O", 0.8609, 0.2183, 0.7915], ["O", 0.8725, 0.3308, 0.6505], ["Hf", 0.2944, 0.7853, 0.5257], ["O", 0.1148, 0.2343, 0.5054], ["O", 0.3569, 0.5339, 0.2812], ["N", 0.3085, 0.3356, 0.7112], ["N", 0.1128, 0.9068, 0.6181], ["O", 0.4952, 0.7564, 0.4378], ["Hf", 0.2927, 0.606, 0.4344], ["Al", 0.9014, 0.8646, 0.4481], ["N", 0.7742, 0.5394, 0.3522], ["Hf", 0.1926, 0.5263, 0.293], ["Al", 0.0984, 0.7269, 0.4484], ["N", 0.321, 0.0463, 0.3656], ["N", 0.9337, 0.2556, 0.8856], ["Hf", 0.5646, 0.8123, 0.3602], ["N", 0.983, 0.579, 0.4175], ["O", 0.7555, 0.4487, 0.5145], ["O", 0.1971, 0.6369, 0.2359], ["O", 0.3394, 0.1074, 0.6823], ["O", 0.757, 0.5729, 0.7268], ["Hf", 0.2973, 0.8591, 0.3637], ["Al", 0.5258, 0.5429, 0.4323], ["O", 0.517, 0.4639, 0.5986], ["O", 0.6265, 0.2151, 0.5651], ["Al", 0.6736, 0.769, 0.6819], ["Al", 0.2752, 0.7649, 0.759], ["Hf", 0.4451, 0.2421, 0.4096], ["Al", 0.8001, 0.2502, 0.8522], ["Hf", 0.1655, 0.2923, 0.4187], ["Hf", 0.7365, 0.7511, 0.537], ["N", 0.3591, 0.561, 0.6298], ["N", 0.2244, 0.5945, 0.7226], ["O", 0.0562, 0.962, 0.4788], ["O", 0.7755, 0.4616, 0.6225], ["Al", 0.399, 0.0111, 0.7028], ["Al", 0.0633, 0.5897, 0.7374], ["Hf", 0.2148, 0.5971, 0.6384], ["O", 0.5692, 0.599, 0.7001], ["O", 0.9489, 0.0881, 0.2874], ["N", 0.6722, 0.9802, 0.3976], ["Hf", 0.6821, 0.165, 0.4001], ["O", 0.2667, 0.7711, 0.609], ["N", 0.2623, 0.194, 0.4372], ["N", 0.2956, 0.6197, 0.5239], ["Hf", 0.4378, 0.5963, 0.5554], ["O", 0.1251, 0.3469, 0.3477], ["Al", 0.861, 0.291, 0.728], ["Hf", 0.7261, 0.6688, 0.3223], ["O", 0.6653, 0.0081, 0.7614], ["Hf", 0.3159, 0.3742, 0.6303], ["O", 0.2514, 0.1917, 0.602], ["O", 0.5217, 0.0512, 0.6547], ["Hf", 0.4655, 0.1005, 0.5237], ["N", 0.4804, 0.9331, 0.5355], ["O", 0.2704, 0.6302, 0.3587], ["N", 0.4265, 0.3344, 0.3462], ["O", 0.3603, 0.482, 0.4299], ["O", 0.8258, 0.9176, 0.6875], ["Al", 0.5445, 0.0282, 0.7929], ["O", 0.1431, 0.3362, 0.7889], ["N", 0.046, 0.6303, 0.6674], ["O", 0.7659, 0.3701, 0.8479], ["N", 0.9722, 0.1542, 0.4226], ["Hf", 0.3023, 0.1379, 0.2943], ["Hf", 0.6603, 0.2642, 0.6537], ["O", 0.7339, 0.1085, 0.4868], ["Hf", 0.9358, 0.9079, 0.6279], ["N", 0.4473, 0.2602, 0.5092], ["O", 0.6693, 0.7918, 0.7602], ["Hf", 0.2624, 0.1956, 0.5201], ["O", 0.1273, 0.7037, 0.7856], ["N", 0.7446, 0.7266, 0.6229], ["O", 0.1555, 0.9916, 0.2569], ["Hf", 0.6157, 0.5959, 0.7781], ["Hf", 0.8516, 0.0517, 0.3619], ["O", 0.4531, 0.8737, 0.3346], ["Hf", 0.5716, 0.9404, 0.6118], ["Hf", 0.9358, 0.2021, 0.6205], ["O", 0.7259, 0.8493, 0.3197], ["Hf", 0.1541, 0.0223, 0.4022], ["Hf", 0.9189, 0.1102, 0.4997], ["N", 0.1193, 0.4352, 0.4498], ["H", 0.1905, 0.7075, 0.25], ["H", 0.8542, 0.3849, 0.2682], ["H", 0.0541, 0.3332, 0.2176], ["H", 0.7368, 0.2891, 0.2298], ["H", 0.9748, 0.2912, 0.9208], ["H", 0.4239, 0.5838, 0.8394], ["H", 0.7558, 0.593, 0.8658], ["H", 0.585, 0.1293, 0.879]]}, "definitions": "The barrier for holes is the channel's valence edge less the insulator's, and that for electrons is the insulator's conduction edge less the channel's. By our own rule, the glass's valence edge passes over one filled level for every 20 anions, which in oxides usually puts it 0.2 to 0.7 eV under the highest, and with nitrogen can put it further. Its conduction edge passes over up to as many empty levels that are spread over fewer than ten atoms.", "run_times": ["r²SCAN and HSE06 on the channel in our DFT code, 2 runs (3 to 12 atoms): 17 to 235 s each on 16 vCPUs (AMD EPYC, Intel Xeon).", "melt, quench and vibrations of the glass with PET-MAD, 6 runs (107 atoms): 2,194 to 2,642 s each on 4 vCPUs (AMD EPYC).", "r²SCAN relaxation of the glass in our DFT code, 6 runs (107 atoms): 105 to 337 s each on 16 vCPUs (AMD EPYC, Intel Xeon).", "levels of the glass in our DFT code, once with HSE06 and twice with dielectric-dependent PBE0, 6 runs (107 atoms): 525 to 742 s each on 16 vCPUs (AMD EPYC, Intel Xeon).", "melt and quench of the film with PET-MAD, 16 runs (160 atoms): 1,606 to 3,348 s each on 4 vCPUs (AMD EPYC, Intel Xeon).", "relaxation of the sheet on the film with PET-MAD and D3, 16 runs (196 atoms): 418 to 802 s each on 4 vCPUs (AMD EPYC, Intel Xeon).", "r²SCAN+rVV10 relaxation of the stack in our DFT code, 16 runs (196 atoms): 125 to 817 s each on 16 vCPUs (AMD EPYC, Intel Xeon)."]}